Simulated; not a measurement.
{"formula": "C20H16N2O8", "space_group": "P-1", "property": "electric field gradients and quadrupole couplings", "method": {"name": "r²SCAN+rVV10", "program": "dft", "known_error": "In our tests on 74 crystals, 83 quadrupole couplings of various elements lay typically 10% from the measured ones, and within 25% four times in five, though small ones can be far off."}, "notes": ["The gradients are for atoms at rest. Vzz is the tensor's principal value of largest size. A coupling is the size of eQVzz/h, for the isotope's tabulated quadrupole moment Q (Stone, IAEA, INDC(NDS)-0833, 2021). A site's number counts its element's sites in the structure's order.", "Our tests had no ²H, and no ¹⁴N in a molecule. Where water or a CH₃, NH₃ or NH₄ group turns, a measured coupling is an average, and can be far smaller.", "The remaining notes are on the crystal's structure and ground state.", "In a crystal of molecules, the gap in r²SCAN+rVV10 was typically 35 to 45% narrower than by G₀W₀ in our tests."], "caution": "Some of these results are doubtful; see the notes after them.", "values": {"sites": {"C1": {"Vzz_1e21_V_per_m2": 2.45, "asymmetry": 0.71}, "C2": {"Vzz_1e21_V_per_m2": 3.49, "asymmetry": 0.44}, "C3": {"Vzz_1e21_V_per_m2": 3.66, "asymmetry": 0.17}, "C4": {"Vzz_1e21_V_per_m2": 2.59, "asymmetry": 0.82}, "C5": {"Vzz_1e21_V_per_m2": 2.61, "asymmetry": 0.78}, "C6": {"Vzz_1e21_V_per_m2": 3.52, "asymmetry": 0.15}, "C7": {"Vzz_1e21_V_per_m2": 2.93, "asymmetry": 0.4}, "C8": {"Vzz_1e21_V_per_m2": 3.77, "asymmetry": 0.81}, "C9": {"Vzz_1e21_V_per_m2": 2.61, "asymmetry": 0.46}, "C10": {"Vzz_1e21_V_per_m2": 3.6, "asymmetry": 0.83}, "H1": {"Vzz_1e21_V_per_m2": 2.74, "asymmetry": 0.04, "isotope": "2H", "quadrupole_coupling_size_MHz": 0.189, "highest_NQR_line_MHz": 0.144}, "H2": {"Vzz_1e21_V_per_m2": 2.8, "asymmetry": 0.06, "isotope": "2H", "quadrupole_coupling_size_MHz": 0.193, "highest_NQR_line_MHz": 0.148}, "H3": {"Vzz_1e21_V_per_m2": 2.84, "asymmetry": 0.04, "isotope": "2H", "quadrupole_coupling_size_MHz": 0.196, "highest_NQR_line_MHz": 0.149}, "H4": {"Vzz_1e21_V_per_m2": 2.77, "asymmetry": 0.06, "isotope": "2H", "quadrupole_coupling_size_MHz": 0.191, "highest_NQR_line_MHz": 0.147}, "H5": {"Vzz_1e21_V_per_m2": 2.23, "asymmetry": 0.17, "isotope": "2H", "quadrupole_coupling_size_MHz": 0.154, "highest_NQR_line_MHz": 0.122}, "H6": {"Vzz_1e21_V_per_m2": 2.79, "asymmetry": 0.06, "isotope": "2H", "quadrupole_coupling_size_MHz": 0.193, "highest_NQR_line_MHz": 0.148}, "H7": {"Vzz_1e21_V_per_m2": 2.88, "asymmetry": 0.07, "isotope": "2H", "quadrupole_coupling_size_MHz": 0.199, "highest_NQR_line_MHz": 0.153}, "H8": {"Vzz_1e21_V_per_m2": 1.99, "asymmetry": 0.15, "isotope": "2H", "quadrupole_coupling_size_MHz": 0.138, "highest_NQR_line_MHz": 0.108}, "O1": {"Vzz_1e21_V_per_m2": 12.2, "asymmetry": 0.14, "isotope": "17O", "quadrupole_coupling_size_MHz": 7.58, "highest_NQR_line_MHz": 2.26}, "O2": {"Vzz_1e21_V_per_m2": 12.2, "asymmetry": 0.22, "isotope": "17O", "quadrupole_coupling_size_MHz": 7.57, "highest_NQR_line_MHz": 2.25}, "O3": {"Vzz_1e21_V_per_m2": -12.6, "asymmetry": 0.44, "isotope": "17O", "quadrupole_coupling_size_MHz": 7.82, "highest_NQR_line_MHz": 2.27}, "O4": {"Vzz_1e21_V_per_m2": -14.4, "asymmetry": 0.06, "isotope": "17O", "quadrupole_coupling_size_MHz": 8.92, "highest_NQR_line_MHz": 2.67}, "N": {"Vzz_1e21_V_per_m2": -8.11, "asymmetry": 0.28, "Vzz_axis": "at 59° to its shortest bond (to C)", "isotope": "14N", "quadrupole_coupling_size_MHz": 4.01, "highest_NQR_line_MHz": 3.29}}}, "structure": {"cell": {"a": 5.381, "b": 6.59, "c": 12.665, "alpha": 95.35, "beta": 98.98, "gamma": 101.59}, "sites": [["C", "2i", 0.012, 0.1942, 0.0852], ["C", "2i", 0.0459, 0.0696, 0.1608], ["C", "2i", 0.0924, 0.4657, 0.6914], ["C", "2i", 0.1102, 0.1478, 0.5857], ["C", "2i", 0.1241, 0.8425, 0.4844], ["C", "2i", 0.1432, 0.5283, 0.3753], ["C", "2i", 0.2165, 0.3076, 0.6733], ["C", "2i", 0.2287, 0.3258, 0.0488], ["C", "2i", 0.2484, 0.6772, 0.4617], ["C", "2i", 0.2975, 0.0275, 0.2102], ["H", "2i", 0.1229, 1.0192, 0.8141], ["H", "2i", 0.1808, 0.8022, 0.9542], ["H", "2i", 0.1747, 0.5886, 0.7578], ["H", "2i", 0.2378, 0.4022, 0.3568], ["H", "2i", 0.3282, 0.4662, 0.9314], ["H", "2i", 0.3935, 0.2997, 0.7254], ["H", "2i", 0.4266, 0.6736, 0.5141], ["H", "2i", 0.5146, 0.0429, 0.3513], ["O", "2i", 0.1712, 0.375, 0.9514], ["O", "2i", 0.3492, 0.0825, 0.316], ["O", "2i", 0.4441, 0.3851, 0.1061], ["O", "2i", 0.4295, 0.9408, 0.1597], ["N", "2i", 0.2273, 0.9897, 0.5685]], "relaxed_in": "r²SCAN+rVV10", "starting_structure": "a measured one from the Crystallography Open Database"}, "ground_state": {"method": "r²SCAN+rVV10", "program": "dft", "energy_above_hull_meV_per_atom": 232, "magnetic_order": "none"}, "notes_on_the_results": {"notes": ["By Löwdin's projections, N's p orbital along the axis of Vzz holds 1.54 electrons, and the two across it 1.16 each on average. These counts move charge from anions to cations, so they compare only between sites with like neighbours, and to about 0.03 electron. In our tests such counts followed large changes of a gradient, but not always those of about 10%.", "Where the asymmetry is near 1, Vzz's sign and axis say little.", "The remaining notes are on the crystal's structure and ground state.", "Its volume ends 7% smaller than in the measured structure from which it began. The calculation leaves out thermal and zero-point expansion."]}, "run_times": {"this_property": ["r²SCAN+rVV10 single point with electric field gradients (46 atoms, 105 k-points): 20 s on 16 vCPUs (AMD EPYC).", "r²SCAN+rVV10 single point (46 atoms, 105 k-points): 35 s on 16 vCPUs (AMD EPYC).", "Together these used 15 vCPU-minutes."]}}